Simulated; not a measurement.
{"formula": "Cs2UCl2F4", "space_group": "C2/m", "property": "band gap", "method": {"name": "HSE06, without phonons or spin–orbit coupling", "program": "dft", "known_error": "We have no test on such magnets, and in our tests on four magnetic dioxides of actinides HSE06 missed the measured gap by 0.3 eV on average."}, "notes": ["Spin–orbit coupling, which is left out, splits a partly filled f shell, and may change this gap markedly.", "Coordinates of k are in the reciprocal axes of the conventional cell.", "The remaining notes are on the crystal's structure and ground state.", "The ground state's moments on uranium are the spins alone, without the orbital moments that spin–orbit coupling brings. The real moments on uranium, and their order, may be quite different, or they may vanish.", "r²SCAN+U can choose the wrong magnetic order, or give one to a crystal that really has none."], "caution": "The crystal's structure or ground state is in some doubt; see the notes after the results.", "structure": {"cell": {"a": 13.425, "b": 6.792, "c": 5.392, "beta": 93.89}, "sites": [["Cs", "4i", 0.3587, 0, 0.3412], ["U", "2a", 0, 0, 0], ["Cl", "4i", 0.1854, 0, 0.8125], ["F", "8j", 0.0477, 0.2339, 0.2467]], "relaxed_in": "r²SCAN+U (U = 1 eV on uranium)", "starting_structure": "a calculated one from the Alexandria database"}, "values": {"band_gap_eV": 3.76, "gap_type": "direct", "valence_top_at": "zone-boundary point k = (0.5, 0.5, 0)", "conduction_bottom_at": "zone-boundary point k = (0.5, 0.5, 0)", "least_direct_gap_eV": 3.76, "band_gap_with_spin_orbit_eV": null, "sizes_of_the_largest_moments_within_atomic_spheres_μB": {"U": 1.63}}, "ground_state": {"method": "r²SCAN+U", "program": "dft", "energy_above_hull_meV_per_atom": 55, "band_gap_eV": 2.38, "band_gap_with_spin_orbit_eV": 2.22, "magnetic_order": "ferromagnetic", "kind_of_order_is_decided_in_this_method": false}, "notes_on_the_results": {"notes": ["Both edges belong to the majority spin.", "The valence bands are as high at the zone-boundary point k = (0.5, 0.5, −0.5), to within 0.01 eV.", "HSE06 with spin–orbit coupling isn't set up here for magnets. The change that the coupling makes in r²SCAN+U would leave a gap of 3.60 eV, but what it does to this partly filled shell there needn't hold in HSE06.", "The remaining notes are on the crystal's structure and ground state.", "The magnetic order is undecided, since the lowest states are too close to rank with confidence."]}, "run_times": {"this_property": ["HSE06 single point with band energies, 2 runs (9 atoms, 30 k-points, bands at 6 k-points, spin-polarised): 1.8 to 4.0 min each on 16 vCPUs.", "PBEsol+U single point, 2 runs (9 atoms, 15 k-points, spin-polarised): 9 to 16 s each on 4 vCPUs (Intel Xeon).", "PBEsol+U search for the lowest filling of the orbitals (9 atoms, 15 k-points, spin-polarised, light settings): 25 s on 4 vCPUs (Intel Xeon).", "Together these used 96 vCPU-minutes."]}}